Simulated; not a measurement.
{"formula": "CaAt2", "space_group": "P-3m1", "property": "refractive index and optical absorption", "method": {"name": "r²SCAN+rVV10 by independent particles, moved to HSE06's gap, without excitons, local fields, phonons or spin–orbit coupling", "program": "dft", "known_error": "In our tests on 54 crystals with direct gaps over 1.2 eV, it missed the refractive index measured below the gap by 3% on average, while Abbe numbers were about a quarter too high, and absorption near the edge was often only half the measured."}, "notes": ["Local fields would lower the index and the absorption most for light polarised perpendicular to its layers. In our tests on four layered semiconductors, that index less the one within the layers was 0.2 to 0.6 too high, so a large birefringence may be half the real one, and a small one many times too small or of the wrong sign. If p, d or f levels of At form a band edge, spin–orbit coupling mixes them, which can shrink the spread between polarisations.", "The onsets rest on HSE06's gap, which is too narrow in such halides, and leave out excitons, which lower a real edge and so take back part of that error. In our tests on five, that gap lay from 1.5 eV under the measured edge of absorption to 0.3 above it.", "The remaining notes are on the crystal's structure and ground state.", "Nearly all the compounds of At from which the hull is built are copies of like elements' compounds, so a missing competing phase is likelier than usual.", "Spin–orbit coupling, left out unless a result names it, is strong in At. In our r²SCAN tests it raised four astatides' formation energies by 0.2 eV per At atom, lowered KAtF₄'s by as much, and narrowed the astatides' gaps by up to 0.9 eV.", "The gap in r²SCAN+rVV10 is typically 20 to 30% too narrow, by our tests.", "With spin–orbit coupling a gap in r²SCAN+rVV10 is usually too narrow, so it needn't be nearer the real one than the gap without."], "caution": "Some of these results are doubtful; see the notes after them.", "values": {"refractive_index_at_long_wavelengths": 2.1, "electronic_permittivity": 4.42, "refractive_index_at_589_nm": 2.19, "refractive_index_at_589_nm_by_polarisation": {"across c": 2.2, "along c": 2.19}, "birefringence_at_long_wavelengths": 0.009, "birefringence_at_589_nm": 0.013, "abbe_number": 17, "onset_of_direct_absorption_at_1_per_μm_eV": 3.96, "onset_above_band_gap_eV": 0.14, "onset_of_direct_absorption_at_10_per_μm_eV": 4.59, "direct_absorption_at_589_nm_per_μm": 0, "efficiency_of_an_ideal_solar_cell_0.5_μm_thick_by_direct_absorption_percent": 0.1}, "structure": {"cell": {"a": 4.548, "c": 7.207}, "sites": [["Ca", "1a", 0, 0, 0], ["At", "2d", "1/3", "2/3", 0.2598]], "relaxed_in": "r²SCAN+rVV10", "starting_structure": "a guess, made by putting other elements into another crystal's structure, with its cell estimated from like compounds, by learned potentials and a fit to DFT's volumes"}, "ground_state": {"method": "r²SCAN+rVV10", "program": "dft", "energy_above_hull_meV_per_atom": 0, "magnetic_order": "none"}, "notes_on_the_results": {"notes": ["Every transition is moved up by 0.25 eV, which makes the least direct gap 3.82 eV, as in HSE06. That is also its band gap.", "The transition across r²SCAN+rVV10's least direct gap, at Γ, is allowed: its Kane energy 2|p|²/m is 4.04 eV, as a mean over polarisations (0.00 across c and 12 along c). Another strong transition lies only 0.14 eV higher, and isn't counted.", "Some polarisation reaches 1 per μm at 3.85 eV, and at 3.99 eV all of them do, a spread of 0.13 eV. By axis, it is first reached at 3.99 eV across c and 3.85 eV along c.", "Up to 11 eV, the mean ε₂, smoothed by 0.1 eV, has peaks of 7.5 at 4.9 eV, 8.1 at 6.2 eV and 3.8 at 9.4 eV.", "Spin–orbit coupling, which is left out, narrows the least direct gap by 0.98 eV, and may move the onsets by as much. A solar cell's efficiency could be far from this one."]}, "run_times": {"this_property": ["HSE06 single point with band energies (3 atoms, 48 k-points, bands at 2 k-points): 11 s on 16 vCPUs (AMD EPYC).", "r²SCAN+rVV10 single point with independent-particle optics, 2 runs (3 atoms, 144 k-points): 8 s (1 k-point for the optics, 16 empty bands) and 2.3 min (28 empty bands, k·p interpolation between the k-points) on 4 vCPUs (AMD EPYC).", "Together these used 13 vCPU-minutes."]}}